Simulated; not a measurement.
{"formula": "CsNdZnTe3", "space_group": "Cmcm", "property": "electronic permittivity and Born charges", "method": {"name": "HSE06 perturbation theory, with the ions held, on the structure from r²SCAN+rVV10", "program": "our DFT code", "known_error": "In our tests of HSE06 on 19 crystals without moments, the electronic permittivity was typically 2% from the measured one, and at worst 35% too low, but no tested crystal had 4f in the core."}, "notes": ["The structure's stability wasn't tested in HSE06.", "The values leave out spin–orbit coupling.", "The remaining notes are on the crystal's structure and ground state.", "Nd is calculated as trivalent, with its 4f electrons held in the core, so their moment and levels are left out. Its PAW file is pslibrary's, regenerated with an added f projector that was set by agreement with VASP.", "The gap in r²SCAN+rVV10 is typically 20 to 30% too narrow, by our tests.", "With spin–orbit coupling a gap in r²SCAN+rVV10 is usually too narrow, so it needn't be nearer the real one than the gap without.", "The ground state's values with spin–orbit coupling are our DFT code's without it, plus the changes that VASP finds in r²SCAN, since our DFT code can't add it with our PAW files that hold 4f electrons in the core."], "caution": "Some of these results are doubtful; see the notes after them.", "values": {"electronic_permittivity": null, "refractive_index": null, "principal_refractive_indices": null, "birefringence": null, "reflectance_below_the_gap": null, "electronic_polarisability_Å3_per_formula_unit": null, "electronic_permittivity_tensor": null, "born_charges_e": null}, "structure": {"cell": {"a": 4.471, "b": 16.694, "c": 11.918}, "sites": [["Cs", "4c", 0, 0.2574, 0.25], ["Nd", "4a", 0, 0, 0], ["Zn", "4c", 0, 0.5407, 0.25], ["Te", "4c", 0, 0.9418, 0.25], ["Te", "8f", 0, 0.3736, 0.5635]], "relaxed_in": "r²SCAN+rVV10", "starting_structure": "a measured one from the Crystallography Open Database"}, "ground_state": {"method": "r²SCAN+rVV10", "program": "our DFT code", "energy_above_hull_meV_per_atom": 0, "magnetic_order_without_4f_moments": "none"}, "notes_on_the_results": {"notes": ["The numbers that follow are only as calculated, and are too unsure to count as results. The response to a field didn't converge with the k-points of our usual mesh, and a run on a finer one gave no result.", "Electronic permittivity ε∞, with the ions held: 6.20 along a, 4.59 along b and 6.31 along c, with a mean of 5.70. Well below the gap and above the vibrations, the mean gives a refractive index of 2.388, and the birefringence is 0.370.", "Born charges in e, as means over directions: Cs +1.45 (principal values +1.14, +1.28 and +1.92), Nd +3.75 (principal values +1.64, +4.61 and +4.99), Zn +1.59 (principal values +0.79, +1.91 and +2.06), Te1 −2.35 (principal values −3.45, −2.40 and −1.20), Te2 −2.22 (principal values −2.71, −2.35 and −1.60).", "The remaining notes are on the crystal's structure and ground state.", "The ground state's band edges weren't searched for again with spin–orbit coupling, so its gap with that may be too wide."]}, "run_times": {"this_property": ["Our DFT code, HSE06 single point (12 atoms, 12 k-points): 46 s on 16 vCPUs (AMD EPYC).", "Our DFT code, HSE06 DFPT permittivity and Born charges with their ground state (12 atoms, 12 k-points): 10 min on 32 vCPUs (Intel Xeon).", "Our DFT code, r²SCAN DFPT permittivity and Born charges with their ground state (12 atoms, 12 k-points): 3.5 min on 4 vCPUs (AMD EPYC).", "Our DFT code, r²SCAN DFPT permittivity and Born charges with their ground state (12 atoms, 48 k-points, 256-point k-mesh for the field's response in a reduced basis): 4.5 min on 16 vCPUs (AMD EPYC).", "Our DFT code, HSE06 DFPT permittivity and Born charges with their ground state, unfinished (12 atoms, 60 k-points): 10 h on 32 vCPUs (Intel Xeon).", "Together these used 327 vCPU-hours."]}}